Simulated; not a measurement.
{"formula": "Fr2GaAlSe4", "space_group": "C2", "property": "spin–orbit splittings at the band edges", "method": {"name": "r²SCAN with spin–orbit coupling", "program": "dft", "known_error": "In our tests on 11 semiconductors with no atom heavier than tellurium, r²SCAN's split-off energies were typically 5% under the measured ones (in Carrier and Wei, arXiv:cond-mat/0403409), while its gaps are usually too narrow, and its spin splittings have had only one test against measurement (Sakano et al., arXiv:1205.3005)."}, "notes": ["The bands, and so the gap, were made self-consistent with spin–orbit coupling, with no atom moved.", "Coordinates of k are in the reciprocal axes of the conventional cell.", "The remaining notes are on the crystal's structure and ground state.", "Nearly all the compounds of Fr from which the hull is built are copies of like elements' compounds, so a missing competing phase is likelier than usual.", "The gap in r²SCAN+rVV10 is typically 20 to 30% too narrow, by our tests."], "structure": {"cell": {"a": 7.674, "b": 12.782, "c": 6.119, "beta": 113.32}, "sites": [["Fr", "2a", 0, 0, 0], ["Fr", "2b", 0, 0.2859, 0.5], ["Ga", "2a", 0, 0.641, 0], ["Al", "2b", 0, 0.6453, 0.5], ["Se", "4c", 0.1845, 0.5396, 0.3472], ["Se", "4c", 0.1838, 0.7471, 0.8427]], "relaxed_in": "r²SCAN+rVV10", "starting_structure": "a guess, made by putting other elements into another crystal's structure, with its cell estimated from like compounds, by learned potentials and a fit to DFT's volumes"}, "values": {"r²SCAN_gap_without_the_coupling_eV": 2.99, "r²SCAN_gap_with_the_coupling_eV": 3.0, "valence_top_at": "near k = (0, 0.54, 0)", "conduction_bottom_at": "Γ", "valence_spin_splitting_meV": 0, "conduction_spin_splitting_meV": 0, "conduction_spin_splitting_coefficient_α_eV_Å": "under 0.05"}, "ground_state": {"method": "r²SCAN+rVV10", "program": "dft", "energy_above_hull_meV_per_atom": 2, "magnetic_order": "none"}, "notes_on_the_results": {"notes": ["Without the coupling, neither edge is a threefold level that lies clear of the other bands, so no split-off energy is given.", "Spins at the valence edge: the band's two branches lie within 1 meV of each other. The edge is a valley away from the k-points at which time reversal makes them meet, so it has no linear coefficient.", "Spins at the conduction edge: the band's two branches lie within 1 meV of each other. Near Γ they have no splitting that is linear in k, or one with a coefficient under 0.05 eV Å. The fit gives about 0.048, which is too small to be resolved here."]}, "run_times": {"this_property": ["r²SCAN single point, 2 runs (8 atoms): 19 s (36 k-points) and 51 s (150 k-points) on 4 vCPUs (Intel Xeon).", "r²SCAN single point with band energies, 2 runs (8 atoms, 36 k-points): 25 s (bands at 14 k-points) and 59 s (bands at 65 k-points) on 4 vCPUs (Intel Xeon).", "r²SCAN+SOC single point with band energies (8 atoms, 36 k-points, with a search for the band edges over many further k-points): 8.0 min on 16 vCPUs (Intel Xeon).", "Together these used 2.3 vCPU-hours."]}}